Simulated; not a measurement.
{"formula": "AgP2O6", "space_group": "Cmcm", "property": "orbital make-up of the electronic states", "method": {"name": "r²SCAN, with Löwdin's projections of the states", "program": "our DFT code", "known_error": "In our tests on 61 crystals, our DFT code and VASP agreed within 0.05 eV on a centre and 1 point on a share nine times in ten, but another choice of orbitals often changes a share by 10 to 60% of itself, and typically moves a centre by 0.1 eV, or by 0.3 for an early metal's d and 0.7 for a metal's p."}, "notes": ["Our DFT code projects the states on free atoms' orbitals, made orthogonal by Löwdin's method, and our own script averages over energy, so counts and shares are approximate.", "A shell's centre is the mean energy of the middle 80% of its filled states, over all its element's atoms, and its marks are the means around their 10% and 90% points. Its count includes its share of the bonds, so a formally empty shell has one too.", "Energies are from the valence-band top, and states are counted down to −12 eV. A shell may have gaps between its marks, so its centre is a mean and needn't be a level. Weight in a distant band can pull a mark far out, and the centre too.", "The shares of the highest filled and the lowest empty state are means over any states that are degenerate with them. Those within 0.3 eV can differ, since a flatter band nearby can outweigh that state.", "The rest of the states lies in shells that aren't named, such as most elements' outer s, or in no orbital, as between the atoms. Most metals' empty p shells aren't projected on, so their neighbours' counts and shares take in part of that weight.", "The remaining notes are on the crystal's structure and ground state.", "r²SCAN can choose the wrong magnetic order, or give one to a crystal that really has none."], "caution": "Some of these results are doubtful; see the notes after them.", "structure": {"cell": {"a": 10.102, "b": 9.009, "c": 4.985}, "sites": [["Ag", "4c", 0, 0.115, 0.25], ["P", "8g", 0.2176, 0.4134, 0.25], ["O", "8e", 0.3452, 0, 0], ["O", "8g", 0.1346, 0.9259, 0.25], ["O", "8g", 0.1655, 0.2589, 0.25]], "relaxed_in": "r²SCAN", "starting_structure": "a calculated one from the Open Quantum Materials Database"}, "values": {"filled_shells": {"Ag 4d": {"electrons_per_atom": 9.4, "centre_eV": -2.43, "lower_mark_eV": -5.0, "upper_mark_eV": -0.8}, "P 3p": {"electrons_per_atom": 1.1, "centre_eV": -6.28, "lower_mark_eV": -10.4, "upper_mark_eV": -2.1}, "O 2p": {"electrons_per_atom": 5.0, "centre_eV": -3.58, "lower_mark_eV": -7.7, "upper_mark_eV": -1.0}}, "shares_within_0.3_eV_of_the_valence_band_top_percent": {"O 2p": 53, "Ag 4d": 39, "P 3p": 1, "the rest": 6}, "shares_within_0.3_eV_of_the_conduction_band_bottom_percent": {"Ag 4d": 51, "O 2p": 41, "P 3p": 1, "the rest": 6}, "shares_of_the_highest_filled_state_percent": {"O 2p": 59, "Ag 4d": 35, "P 3p": 1, "the rest": 5}, "shares_of_the_lowest_empty_state_percent": {"Ag 4d": 53, "O 2p": 36, "P 3p": 2, "the rest": 9}}, "ground_state": {"method": "r²SCAN", "program": "our DFT code", "energy_above_hull_meV_per_atom": 0, "magnetic_order": "antiferromagnetic"}, "notes_on_the_results": {"notes": ["What a shell has below the lowest energy that is counted, as in the 2s bands of N, O and F, is left out, so its count can be short. That limit may run through a band here, so the marks and centres of P 3p may depend on it.", "The remaining notes are on the crystal's structure and ground state.", "The crystal's relaxation began in space group C2/c with 18 atoms in the primitive cell, and ended within 0.03 Å of the higher symmetry of space group Cmcm.", "Without a U, the gap in r²SCAN of a compound with moments on an open d shell can be several times too narrow."]}, "run_times": {"this_property": ["Our DFT code, r²SCAN single point with density of states (36 atoms, 72 k-points, 396-point k-mesh for the density of states, spin-polarised): 2.9 min on 16 vCPUs (AMD EPYC)."]}}